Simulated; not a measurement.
{"formula": "Sr22Nb10O47", "space_group": "P1", "property": "refractive index and optical absorption", "method": {"name": "r²SCAN by independent particles, moved to HSE06's gap, without excitons, local fields, phonons or spin–orbit coupling", "program": "dft", "known_error": "In our tests on 54 crystals with direct gaps over 1.2 eV, it missed the refractive index measured below the gap by 3% on average, while Abbe numbers were about a quarter too high, and absorption near the edge was often only half the measured."}, "notes": ["The onsets share the error of HSE06's gap. In our tests on 35 oxides of early transition metals to which it gave over 4 eV, HSE06's gap was always wider than the measured one, mostly an edge of absorption, by 1.0 eV on average.", "Coordinates of k are in the reciprocal axes of the conventional cell.", "The remaining notes are on the crystal's structure and ground state.", "In a wide-gap oxide of Ti, V, Nb, Ta, Mo or W, the gap in r²SCAN is typically 0 to 15% below the measured edge of absorption, by our tests."], "caution": "The crystal's structure or ground state is in some doubt; see the notes after the results.", "values": {"refractive_index_at_long_wavelengths": 1.92, "electronic_permittivity": 3.7, "refractive_index_at_589_nm": 1.96, "refractive_index_at_589_nm_by_polarisation": {"at 17° from c": 1.95, "at 13° from b": 1.96, "at 25° from a": 1.98}, "birefringence_at_long_wavelengths": 0.022, "birefringence_at_589_nm": 0.024, "abbe_number": 35, "onset_of_direct_absorption_at_1_per_μm_eV": 5.13, "onset_above_band_gap_eV": 0.99, "onset_of_direct_absorption_at_10_per_μm_eV": 5.52, "direct_absorption_at_589_nm_per_μm": 0, "efficiency_of_an_ideal_solar_cell_0.5_μm_thick_by_direct_absorption_percent": 0.0}, "structure": {"cell": {"a": 5.987, "b": 5.864, "c": 39.873, "alpha": 87.09, "beta": 91.97, "gamma": 119.08}, "sites": [["Sr", "1a", 0, 0, 0], ["Sr", "1a", -0.0042, 0.0919, 0.8378], ["Sr", "1a", 0.0775, 0.8989, 0.216], ["Sr", "1a", 0.123, 0.8574, 0.38], ["Sr", "1a", 0.2095, 0.7279, 0.761], ["Sr", "1a", 0.2004, 0.7557, 0.596], ["Sr", "1a", 0.3214, 0.7175, 0.9359], ["Sr", "1a", 0.3253, 0.7295, 0.8508], ["Sr", "1a", 0.46, 0.592, 0.1406], ["Sr", "1a", 0.4363, 0.5699, 0.2327], ["Sr", "1a", 0.4396, 0.5707, 0.3169], ["Sr", "1a", 0.5836, 0.4497, 0.5212], ["Sr", "1a", 0.557, 0.4261, 0.6139], ["Sr", "1a", 0.5588, 0.4318, 0.7005], ["Sr", "1a", 0.6489, 0.393, 0.8995], ["Sr", "1a", 0.6516, 0.3357, 0.9889], ["Sr", "1a", 0.7745, 0.2742, 0.0827], ["Sr", "1a", 0.7666, 0.244, 0.2799], ["Sr", "1a", 0.7747, 0.1932, 0.3693], ["Sr", "1a", 0.8986, 0.1312, 0.463], ["Sr", "1a", 0.877, 1.052, 0.7473], ["Sr", "1a", 0.8842, 0.0981, 0.6596], ["Nb", "1a", 0.1145, 0.8986, 0.1159], ["Nb", "1a", 0.1043, 0.9045, 0.2987], ["Nb", "1a", 0.2376, 0.7556, 0.4961], ["Nb", "1a", 0.2183, 0.7608, 0.6789], ["Nb", "1a", 0.3365, 0.7134, 0.034], ["Nb", "1a", 0.4599, 0.571, 0.4144], ["Nb", "1a", 0.5994, 0.3324, 0.7984], ["Nb", "1a", 0.8204, 0.2624, 0.1781], ["Nb", "1a", 0.943, 0.1193, 0.5587], ["Nb", "1a", 0.9878, 0.0526, 0.9188], ["O", "1a", 0.0133, 0.8571, 0.706], ["O", "1a", 0.0748, 0.7083, 0.1575], ["O", "1a", 0.0159, 0.5801, 0.3267], ["O", "1a", 0.1599, 0.3193, 0.1862], ["O", "1a", 0.0595, 0.368, 0.8883], ["O", "1a", 0.1041, 0.4633, 0.4166], ["O", "1a", 0.2481, 1.0781, 0.4935], ["O", "1a", 0.1988, 0.5673, 0.5378], ["O", "1a", 0.2827, 0.1772, 0.5666], ["O", "1a", 0.1595, 0.2079, 0.2677], ["O", "1a", 0.1461, 0.4485, 0.7092], ["O", "1a", 0.3255, 0.8292, 0.0879], ["O", "1a", 0.2044, 0.9692, 0.8886], ["O", "1a", 0.2349, 0.1227, 0.7838], ["O", "1a", 0.2972, 0.2692, 0.9462], ["O", "1a", 0.2726, 1.0542, 0.6464], ["O", "1a", 0.4487, 0.6858, 0.4682], ["O", "1a", 0.3255, 0.8563, 0.9917], ["O", "1a", 0.3224, 0.8303, 0.2671], ["O", "1a", 0.3534, 0.4131, 0.0263], ["O", "1a", 0.4192, 0.124, 0.3257], ["O", "1a", 0.4494, 0.7159, 0.3722], ["O", "1a", 0.4412, 0.6856, 0.6482], ["O", "1a", 0.5996, 0.2198, 0.1412], ["O", "1a", 0.5015, 0.421, 0.8372], ["O", "1a", 0.7318, 0.3896, 0.2137], ["O", "1a", 0.4763, 0.2711, 0.4062], ["O", "1a", 0.53, 0.9843, 0.7068], ["O", "1a", 0.7247, 1.0764, 0.5216], ["O", "1a", 0.5978, 0.9957, 0.7984], ["O", "1a", 0.6831, 0.9056, 0.1898], ["O", "1a", 0.8542, 0.2494, 0.594], ["O", "1a", 0.6775, 1.0052, 0.0364], ["O", "1a", 0.6843, 0.8498, 0.888], ["O", "1a", 0.7982, 0.7021, 0.0992], ["O", "1a", 0.6909, 0.5582, 0.7596], ["O", "1a", 0.8048, 0.7631, 0.5709], ["O", "1a", 0.7789, 0.1355, 0.9476], ["O", "1a", 0.8012, 0.862, 0.4169], ["O", "1a", 0.7904, 0.6911, 0.2709], ["O", "1a", 0.9207, 0.5594, 0.4796], ["O", "1a", 0.9048, 0.991, 0.3288], ["O", "1a", 0.8881, 0.7266, 0.9467], ["O", "1a", 0.9048, 0.5332, 0.6526], ["O", "1a", 0.981, 0.6064, 0.0363], ["O", "1a", 1.1222, 0.2199, 0.1134], ["O", "1a", 0.9676, 0.4753, 0.8102]], "relaxed_in": "r²SCAN", "starting_structure": "a calculated one from the Materials Project"}, "ground_state": {"method": "r²SCAN", "program": "dft", "energy_above_hull_meV_per_atom": 57, "magnetic_order": "none"}, "notes_on_the_results": {"notes": ["Every transition is moved up by 1.02 eV, which makes the least direct gap 4.22 eV, as in HSE06. The band gap in HSE06 is 4.14 eV, and without phonons nothing is absorbed between the two.", "The transition across r²SCAN's least direct gap, at the zone-boundary point k = (0.5, −0.5, 0), is forbidden or nearly so: its Kane energy 2|p|²/m is under 0.01 eV. The first transition at that point whose mean Kane energy is 1 eV or more lies 1.69 eV higher.", "Direct absorption that is under 1 per μm, but can still matter in a thick piece, begins at the least direct gap of 4.22 eV.", "Some polarisation reaches 1 per μm at 5.03 eV, and at 5.20 eV all of them do, a spread of 0.16 eV. The first polarisation lies at 30° from c and the last at 14° from b, 66° apart.", "Up to 11 eV, the mean ε₂, smoothed by 0.1 eV, has peaks of 4.7 at 6.6 eV and 4.7 at 9.6 eV.", "The remaining notes are on the crystal's structure and ground state.", "The crystal's relaxation moved far from the starting structure."]}, "run_times": {"this_property": ["HSE06 single point with band energies (79 atoms, 9 k-points, bands at 3 k-points): 97 s on 32 vCPUs (AMD EPYC).", "r²SCAN single point with independent-particle optics (79 atoms, 25 k-points, 727 bands, k·p interpolation between the k-points): 14 min on 16 vCPUs (Intel Xeon).", "r²SCAN single point with independent-particle optics (79 atoms, 25 k-points, 1 k-point for the optics, 287 empty bands): 9.6 min on 16 vCPUs (Intel Xeon).", "Together these used 7.1 vCPU-hours."]}}